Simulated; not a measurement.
{"formula": "Dy2Ru2O7", "space_group": "Fd-3m", "property": "infrared spectrum", "method": {"name": "PBEsol+U (U = 3.5 eV on Ru), from the harmonic vibrations at Γ and the Born charges", "program": "our DFT code", "known_error": "In our tests of r²SCAN on 200 measured infrared and Raman lines of 41 crystals, half of the frequencies were within 1.6% and nine in ten within 7%, soft ones worst, but no intensity was compared with a measurement; none of those tests used our PAW files with 4f in the core or was on a magnet or was in PBEsol+U."}, "notes": ["By symmetry, the optical modes are A1g + Eg + 4T2g, seen in Raman spectra alone; 7T1u, seen in infrared spectra alone; and 3A2u + 3Eu + 2T1g + 4T2u, seen in neither.", "Only a few kinds of bond are examined in naming a mode's motion, so it may also stretch others.", "The magnetic order has less symmetry than the atoms, and the modes are averaged over its domains, so any splitting that it causes is left out.", "The lines are at their harmonic, transverse frequencies. Stability away from Γ wasn't calculated. Intensities are areas, averaged over directions and for a mole of the formula as it's written. A relative one has the largest as 100, and is null where symmetry forbids the line. Only the main shares of the kinetic energy are given.", "The remaining notes are on the crystal's structure and ground state.", "Dy is calculated as trivalent, with its 4f electrons held in the core, so their moment and levels are left out. Its PAW file is pslibrary's, regenerated with an added f projector that was set by agreement with VASP.", "r²SCAN can choose the wrong magnetic order, or give one to a crystal that really has none."], "caution": "The crystal's structure or ground state is in some doubt; see the notes after the results.", "structure": {"origin_choice": 2, "cell": {"a": 10.139}, "sites": [["Dy", "16c", 0, 0, 0], ["Ru", "16d", 0.5, 0.5, 0.5], ["O", "8a", 0.125, 0.125, 0.125], ["O", "48f", 0.4134, 0.125, 0.125]], "relaxed_in": "r²SCAN", "starting_structure": "a calculated one from the Materials Project"}, "values": {"infrared_active_lines": 7, "strongest_line_cm-1": 575, "its_intensity_km_per_mol": 5204, "total_intensity_km_per_mol": 11278, "highest_polar_longitudinal_frequency_cm-1": 690, "lines": [{"frequency_cm-1": 63, "symmetry": "T2u", "relative_intensity": null, "raman_active": false, "kinetic_energy": "Dy 99%"}, {"frequency_cm-1": 94, "symmetry": "Eu", "relative_intensity": null, "raman_active": false, "kinetic_energy": "Dy 88%"}, {"frequency_cm-1": 116, "symmetry": "T1u", "relative_intensity": 12, "raman_active": false, "kinetic_energy": "Dy 46%, Ru 42%"}, {"frequency_cm-1": 140, "symmetry": "T1u", "relative_intensity": 0, "raman_active": false, "kinetic_energy": "Dy 91%"}, {"frequency_cm-1": 190, "symmetry": "T2u", "relative_intensity": null, "raman_active": false, "kinetic_energy": "Ru 88%"}, {"frequency_cm-1": 230, "symmetry": "Eu", "relative_intensity": null, "raman_active": false, "kinetic_energy": "Ru 60%, O 28%"}, {"frequency_cm-1": 244, "symmetry": "A2u", "relative_intensity": null, "raman_active": false, "kinetic_energy": "Dy 79%"}, {"frequency_cm-1": 249, "symmetry": "T1u", "relative_intensity": 4, "raman_active": false, "kinetic_energy": "Ru 60%, O 36%"}, {"frequency_cm-1": 260, "symmetry": "T1g", "relative_intensity": null, "raman_active": false, "kinetic_energy": "O 100%"}, {"frequency_cm-1": 303, "symmetry": "A2u", "relative_intensity": null, "raman_active": false, "kinetic_energy": "Ru 76%, Dy 19%"}, {"frequency_cm-1": 315, "symmetry": "T1u", "relative_intensity": 13, "raman_active": false, "kinetic_energy": "O 73%, Ru 26%"}, {"frequency_cm-1": 329, "symmetry": "T2u", "relative_intensity": null, "raman_active": false, "kinetic_energy": "O 93%"}, {"frequency_cm-1": 342, "symmetry": "T2g", "relative_intensity": null, "raman_active": true, "kinetic_energy": "O 100%"}, {"frequency_cm-1": 380, "symmetry": "Eg", "relative_intensity": null, "raman_active": true, "kinetic_energy": "O 100%"}, {"frequency_cm-1": 409, "symmetry": "T1u", "relative_intensity": 65, "raman_active": false, "kinetic_energy": "O 85%"}, {"frequency_cm-1": 419, "symmetry": "T2g", "relative_intensity": null, "raman_active": true, "kinetic_energy": "O 100%"}, {"frequency_cm-1": 449, "symmetry": "A2u", "relative_intensity": null, "raman_active": false, "kinetic_energy": "O 88%"}, {"frequency_cm-1": 492, "symmetry": "T1u", "relative_intensity": 23, "raman_active": false, "kinetic_energy": "O 83%, Ru 17%"}, {"frequency_cm-1": 494, "symmetry": "Eu", "relative_intensity": null, "raman_active": false, "kinetic_energy": "O 70%, Ru 29%", "motion": "stretches Ru–O"}, {"frequency_cm-1": 508, "symmetry": "A1g", "relative_intensity": null, "raman_active": true, "kinetic_energy": "O 100%"}, {"frequency_cm-1": 569, "symmetry": "T2g", "relative_intensity": null, "raman_active": true, "kinetic_energy": "O 100%"}, {"frequency_cm-1": 575, "symmetry": "T1u", "relative_intensity": 100, "raman_active": false, "kinetic_energy": "O 89%", "motion": "stretches Ru–O"}, {"frequency_cm-1": 578, "symmetry": "T1g", "relative_intensity": null, "raman_active": false, "kinetic_energy": "O 100%", "motion": "stretches Ru–O"}, {"frequency_cm-1": 633, "symmetry": "T2u", "relative_intensity": null, "raman_active": false, "kinetic_energy": "O 95%", "motion": "stretches Ru–O"}, {"frequency_cm-1": 715, "symmetry": "T2g", "relative_intensity": null, "raman_active": true, "kinetic_energy": "O 100%", "motion": "stretches Ru–O"}]}, "ground_state": {"method": "r²SCAN", "program": "our DFT code", "energy_above_hull_meV_per_atom": 0, "magnetic_order_without_4f_moments": "antiferromagnetic", "kind_of_order_is_decided_in_this_method": false}, "notes_on_the_results": {"notes": ["In r²SCAN the gap is under 0.3 eV, so the crystal was relaxed again in PBEsol+U, with a U of 3.5 eV on Ru. These results are for that crystal, and the structure that is given is the one from which it began. The new cell is 1.0% smaller, and its gap on the k-mesh is 1.26 eV.", "The Born charges, as means over directions and each element's atoms, are 3.99 for Dy, 4.76 for Ru and −2.50 for O. A line's dipole needn't follow from the mean Born charges, since their principal values run from 3.39 to 5.45 for Ru and from −4.01 to −1.60 for O. A flat surface's strongest phonon polariton, at which the permittivity is −1, lies at 674 cm⁻¹.", "The remaining notes are on the crystal's structure and ground state.", "The magnetic order is undecided, since the states that were compared may fill their orbitals differently.", "In its magnetic order, a distortion shifts atoms by up to 0.02 Å, which is averaged out in the structure that is given.", "Without a U, the gap in r²SCAN of a compound with moments on an open d shell can be several times too narrow.", "The ground state leaves out spin–orbit coupling, which is strong on Ru, and can change or remove the moments, and with them the order and any gap."]}, "run_times": {"this_property": ["Our DFT code, PBEsol+U single point, 2 runs (44 atoms, 36 k-points, spin-polarised): 67 to 94 s each on 4 vCPUs.", "Our DFT code, PBEsol+U single point (44 atoms, 72 k-points, spin-polarised): 53 s on 16 vCPUs (AMD EPYC).", "Our DFT code, PBEsol+U search for the lowest filling of the orbitals (44 atoms, 4 k-points, spin-polarised, light settings): 2.8 min on 4 vCPUs (Intel Xeon).", "Our DFT code, PBEsol+U relaxation (44 atoms, 36 k-points, spin-polarised, 6 steps): 2.7 min on 16 vCPUs (Intel Xeon).", "Our DFT code, PBEsol+U single point with band energies, 2 runs (44 atoms, 72 k-points, spin-polarised): 32 s (bands at 6 k-points) and 66 s (bands at 29 k-points) on 16 vCPUs (AMD EPYC).", "Our DFT code, PBEsol+U DFPT Γ-point phonons, permittivity and Born charges with their ground state (44 atoms, 75 k-points, 144-point k-mesh for the field's response in a reduced basis, spin-polarised): 1.9 h on 32 vCPUs (Intel Xeon).", "Together these used 63 vCPU-hours."]}}